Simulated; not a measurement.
{"formula": "SrPd2As2", "space_group": "I4/mmm", "property": "Bader charges", "method": {"name": "r²SCAN, with Bader's analysis of the density", "program": "our DFT code", "known_error": "In our tests on over 100 crystals, our DFT code's and VASP's mean charges of an element differed by 0.01 e in the median, and by about 0.3 e at most, in perchlorates, where our DFT code's match a calculation with all the electrons."}, "notes": ["A Bader charge is not an oxidation state: in a salt it's usually smaller, and in an alloy it also counts how the atoms share the space.", "Our own script averages the atoms' charges, and gives any maximum of the density on a bond between two like atoms of a non-metal or metalloid to those atoms.", "Electrons between the atoms, as in an electride, count as an atom's unless the density has a maximum there."], "values": {"mean_charges_e": {"Sr": 1.42, "Pd": -0.32, "As": -0.39}, "mean_basin_volumes_Å3": {"Sr": 18.2, "Pd": 19.5, "As": 21.1}}, "structure": {"cell": {"a": 4.395, "c": 10.291}, "sites": [["Sr", "2a", 0, 0, 0], ["Pd", "4d", 0, 0.5, 0.25], ["As", "4e", 0, 0, 0.3766]], "relaxed_in": "r²SCAN", "starting_structure": "a calculated one from the Materials Project"}, "ground_state": {"method": "r²SCAN", "program": "our DFT code", "energy_above_hull_meV_per_atom": 1, "magnetic_order": "none"}, "run_times": {"this_property": ["Our DFT code, r²SCAN single point with Bader charges (5 atoms, 864 k-points): 10 s on 4 vCPUs (AMD EPYC)."]}}